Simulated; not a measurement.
{"formula": "CuAlO(AsO4)", "space_group": "P2_1/c", "property": "surface energy and band edges", "of": {"face": "(1 0 0)", "termination": "Cu, with O at 0.77 Å beneath it as cut"}, "method": {"name": "r²SCAN on a slab, with HSE06 for the band edges that are marked so", "program": "dft"}, "notes": ["The cut isn't flat, but goes round some atoms.", "The cut breaks 13.9 Cu–O (1.95 to 1.97 Å) bonds per nm², for the two new faces together.", "The slab is bare and stoichiometric. A learned potential (PET-OMat) chose its cut and starting positions, from which r²SCAN relaxed it, with its middle held.", "The remaining notes are on the crystal's structure and ground state.", "r²SCAN can choose the wrong magnetic order, or give one to a crystal that really has none."], "caution": "Some of these results are doubtful; see the notes after them.", "values": {"surface_energy_J_per_m2": null, "ionisation_energy_eV": null, "electron_affinity_eV": null}, "structure": {"cell": {"a": 7.331, "b": 10.206, "c": 5.642, "beta": 100.26}, "sites": [["Cu", "4e", 0.0395, 0.1403, 0.0898], ["Al", "4e", 0.3535, 0.178, 0.5632], ["As", "4e", 0.2267, 0.6099, 0.9222], ["O", "4e", 0.0678, 0.6941, 0.0416], ["O", "4e", 0.1279, 0.5406, 0.6533], ["O", "4e", 0.2632, 0.2224, 0.2661], ["O", "4e", 0.3045, 0.0125, 0.6131], ["O", "4e", 0.405, 0.7032, 0.8757]], "relaxed_in": "r²SCAN", "starting_structure": "a measured one from the Crystallography Open Database", "slab": {"atoms": 96, "thickness_A": 21.6, "surface_cell": {"a": 5.64, "b": 10.21, "gamma": 90.0}}}, "ground_state": {"method": "r²SCAN", "program": "dft", "energy_above_hull_meV_per_atom": 0, "magnetic_order": "antiferromagnetic"}, "notes_on_the_results": {"notes": ["The slab, or the cell that it's set against, may not have kept the crystal's state of spins and orbitals, since the slab has under a quarter of that cell's gap. So its figures are unreliable, and none is given as a value.", "The remaining notes are on the crystal's structure and ground state.", "Without a U, the gap in r²SCAN of a compound with moments on an open d shell can be several times too narrow."], "on_the_method": {"known_error": "None applies, since it gives no value."}}, "run_times": {"this_property": ["The learned potential PET-OMat, first guess at the structure, which DFT may not use (32 atoms): 14 s on 4 vCPUs (AMD EPYC).", "The learned potential PET-OMat, screening and relaxations of candidate slabs, 4 runs: from 2.0 min (at most 96 atoms, 1 face) to 11 min (at most 96 atoms, 12 faces) on 16 vCPUs, summing to 20 min.", "r²SCAN relaxation in a fixed cell, 8 runs (spin-polarised, cell with vacuum): from 55 s (64 atoms, 6 k-points, 6 steps) to 11 min (192 atoms, 6 k-points, 7 steps) on 16 vCPUs, summing to 26 min.", "r²SCAN single point, 16 runs (spin-polarised): from 21 s (32 atoms, 32 k-points) to 5.5 min (192 atoms, 6 k-points, cell with vacuum) on 16 vCPUs, summing to 24 min.", "r²SCAN single point with band energies, 5 runs (spin-polarised): from 16 s (32 atoms, 20 k-points, bands at 1 k-point) to 15 min (192 atoms, 6 k-points, bands at 12 k-points, cell with vacuum) on 16 vCPUs (AMD EPYC), summing to 28 min.", "HSE06 single point with band energies (32 atoms, 20 k-points, bands at 1 k-point, spin-polarised): 1.8 min on 16 vCPUs (AMD EPYC).", "HSE06 single point, 4 runs (spin-polarised, cell with vacuum): from 4.5 min (64 atoms, 6 k-points) to 20 min (128 atoms, 4 k-points) on 16 vCPUs (AMD EPYC), summing to 38 min.", "Together these used 37 vCPU-hours.", "These runs were for 4 cuts of its faces together."]}}